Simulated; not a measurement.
{"formula": "MoCrPd6", "space_group": "P4/mmm", "property": "electric field gradients and quadrupole couplings", "method": {"name": "r²SCAN", "program": "our DFT code", "known_error": "In our tests on 74 crystals, none a known magnet or with a U, 83 quadrupole couplings lay typically 10% from the measured ones, but small ones can be far off, and in four salts with nearly degenerate d orbitals Fe's Mössbauer splittings were mostly 1.6 to 3 times too large."}, "notes": ["The gradients are for atoms at rest. Vzz is the tensor's principal value of largest size. A coupling is the size of eQVzz/h, for the isotope's tabulated quadrupole moment Q (Stone, IAEA, INDC(NDS)-0833, 2021). A site's number counts its element's sites in the structure's order.", "The gradients are those of the magnetic state, whose order, uneven filling of the orbitals or slight distortion can give a site a gradient or an asymmetry that the structure's symmetry forbids. Where it makes a site's atoms differ, the largest is given. An NQR line leaves out the hyperfine field of that order, which would split it.", "The remaining notes are on the crystal's structure and ground state.", "r²SCAN puts the magnetic metals Cr, Fe and Co too low in energy beside many of their compounds, so one that has been made can seem unstable, most of all where that element is among its competing phases.", "r²SCAN can give a metal moments that are too large, or that the real one lacks, and can choose the wrong order."], "caution": "Some of these results are doubtful; see the notes after them.", "structure": {"cell": {"a": 3.897, "c": 7.825}, "sites": [["Mo", "1a", 0, 0, 0], ["Cr", "1b", 0, 0, 0.5], ["Pd", "1c", 0.5, 0.5, 0], ["Pd", "1d", 0.5, 0.5, 0.5], ["Pd", "4i", 0, 0.5, 0.2439]], "relaxed_in": "r²SCAN", "starting_structure": "a calculated one from the Alexandria database"}, "values": {"sites": {"Mo": {"Vzz_1e21_V_per_m2": null}, "Cr": {"Vzz_1e21_V_per_m2": -1.18, "asymmetry": 0.0, "Vzz_axis": "along c", "isotope": "53Cr", "quadrupole_coupling_size_MHz": 4.26, "highest_NQR_line_MHz": 2.13}, "Pd1": {"Vzz_1e21_V_per_m2": -7.73, "asymmetry": 0.0, "isotope": "105Pd", "quadrupole_coupling_size_MHz": 123, "highest_NQR_line_MHz": 37.0}, "Pd2": {"Vzz_1e21_V_per_m2": -4.34, "asymmetry": 0.0, "isotope": "105Pd", "quadrupole_coupling_size_MHz": 69.2, "highest_NQR_line_MHz": 20.8}, "Pd3": {"Vzz_1e21_V_per_m2": -6.26, "asymmetry": 0.08, "isotope": "105Pd", "quadrupole_coupling_size_MHz": 99.9, "highest_NQR_line_MHz": 29.9}}}, "ground_state": {"method": "r²SCAN", "program": "our DFT code", "energy_above_hull_meV_per_atom": 21, "magnetic_order": "antiferromagnetic"}, "notes_on_the_results": {"notes": ["In 10²¹ V/m², Vzz comes out as −0.02 (asymmetry 0.00) at Mo. That isn't given as a value, since it changes much with the k-points.", "At Cr, a coarser mesh of k-points changes the gradient by 10%.", "By Löwdin's projections, Cr's d orbitals hold 4.86 electrons, and dxy + dx²−y² − (dxz + dyz)/2 − dz² is −0.10, with z along the axis of Vzz. These counts move charge from anions to cations, so they compare only between sites with like neighbours, and to about 0.03 electron. A positive imbalance makes Vzz more positive, but uneven p orbitals, which aren't counted, often outweigh it.", "The gradient at Pd1, Pd2 and Pd3 is what is left of large parts that cancel. In our repeats of gradients over 0.3 × 10²¹ V/m² that passed our other checks, our DFT code's and VASP's sizes differed by over a quarter at 3 of 36 sites of Pd and 12 of 55 of Pt.", "At Pd1, Pd2 and Pd3, a coarser mesh of k-points may change the gradient by up to a quarter, or by 0.04 × 10²¹ V/m² where it is small."]}, "run_times": {"this_property": ["Our DFT code, r²SCAN single point with electric field gradients, 2 runs (16 atoms, spin-polarised): 45 s (392 k-points) and 72 s (768 k-points) on 16 vCPUs (AMD EPYC).", "Our DFT code, r²SCAN single point (16 atoms, 392 k-points, spin-polarised): 62 s on 16 vCPUs (AMD EPYC).", "Together these used 48 vCPU-minutes."]}}